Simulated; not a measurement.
{"material": "amorphous SiO₂/largely crystalline HfO₂ with an oxide layer of Ta, at 3.6×10¹⁴ cations/cm²", "family": "thinner and thicker dipole layers between amorphous silica and largely crystalline hafnia", "design": {"dopant": "Ta", "codopant": null, "share": 50, "cations": 4}, "added_cations_1e14_per_cm2": {"Ta": 3.63}, "method": "Learned potentials made this structure. NEP89 quenched the two films, and PET-MAD relaxed them, and then, with every mass set to 25 u, melted the middle of the stack at 5000 K, held it at 3200 K for 4.5 ps, cooled it to 1400 K in 9 ps and then to 100 K, and relaxed it. r²SCAN at 500 eV (PAW, Γ point, dipole correction) then relaxed it for up to 12 steps, towards 0.12 eV/Å. Atoms tagged 0 stayed where the potentials put them, and those tagged 2 moved as one body. The undoped stacks' and crystalline oxides' values were calculated beforehand in the DFT code, with the same PAW files. A threshold shift is the vacuum step of a blank, which is the same stack with a layer of HfO₂, less this stack's. The blank's layer has as many cations as this one. What HSE06 adds to the blank is taken from a blank with eight. No cell was tested for whether bonds still join the silica to the hafnia.", "check_against_measurements": "At this dose the method failed its check. With La, Al and Y, mean shifts from the blank were 0.165 V off, where predicting no shift gives 0.166, though the three came out in the measured order. From the stack with no layer, which wasn't the check's zero, they were 0.05 V off. The measured values were interpolated or scaled from other doses, and the other elements and quantities are unchecked at this one. Measured with Ta alone, in other stacks: about +0.1 V from a cap of unknown dose (Sato et al., VLSI Symposium 2008).", "limits": "There is no silicon channel, gate metal or fixed charge, and the layer was put at the interface by hand. The potentials have no explicit long-range electrostatics. PET-MAD's energies favour large dipoles more than r²SCAN's do, so it probably exaggerates differences between layers. The slab's free faces can set its gap. The melt's height is fixed by an assumed volume for each oxide, which the added thickness mostly repeats.", "note": "This is one small glass. Its step scatters from glass to glass by 0.6 to 1.2 V, depending on the layer, so only the mean of many is a prediction. A state's shares are as the DFT code divides it among the atoms, and another division would give other shares.", "zero_of_the_shifts": "The blank only adds HfO₂ to HfO₂, which should shift nothing, yet its vacuum step lies 0.21 ± 0.05 V from that of the stack with no layer, for an unknown cause. So the zero of these shifts is unsure by about that much, and those from the blank were mostly more negative than the measured ones.", "threshold_shift_of_all_cells_V": {"mean": -0.264, "standard_error": 0.068, "cells": 128, "mean_from_the_stack_with_no_layer": -0.051}, "r2SCAN": {"vacuum_step_hafnia_less_silica_eV": -1.092, "slab_gap_eV": 4.178, "highest_filled_state_shares": {"O": 0.95, "Si": 0.0, "Hf": 0.04, "Ta": 0.0}, "lowest_empty_state_shares": {"O": 0.38, "Si": 0.0, "Hf": 0.14, "Ta": 0.47}, "threshold_shift_V": -0.304, "largest_force_left_eV_per_angstrom": 0.047, "dopants": {"Ta": {"effective_coordination_number": 4.96, "oxygen_bond_angstrom": 1.934, "share_of_its_oxygens_on_Si": 0.17, "share_of_its_oxygens_on_Hf": 0.78}}, "Si_O_Si_bridges": 45, "oxygens_on_one_Si": 6, "O_O_bonds": 0}, "structure_from_the_learned_potentials": {"cell_angstrom": [10.5, 10.5, 28.0], "elements": "O Si Si Si O O O Si O O O Si Si O Si O Si Si Si O Si O O Si O O O Si Si O O O O O Si O O Si O O Si O O O O Si O O Si O O O O Si O Si O O O Si Si O O Si O O O O O O O O O O O O O O O Hf O O O Hf O O O Hf O O Hf O Hf O O O O Hf O O O Hf O O Hf O O Hf Hf Hf O O O Hf O Hf O O O O O Hf Hf Hf Hf O O O Hf Hf O O Hf O O O Hf Hf Hf O Hf O O O O Ta O O Ta O Ta O O O Ta O O O", "tags": "00111100000110111001000110100110001110100111110011010100111110001101111012212111111212121221211121122221122121122121221212122111122212221121222111111111111111", "positions_angstrom": [[3.377, 3.662, 5.786], [4.443, 4.417, 6.77], [7.284, 6.745, 8.863], [4.727, 3.666, 12.3], [7.294, 8.942, 10.983], [8.982, 9.033, 18.461], [4.053, 10.207, 8.235], [3.452, 9.07, 7.232], [10.32, 10.194, 5.6], [0.429, 7.787, 6.883], [9.6, 4.135, 7.098], [3.486, 8.937, 11.969], [4.224, 0.378, 9.703], [0.727, 4.237, 5.142], [7.355, 5.278, 12.226], [3.599, 1.85, 9.628], [0.643, 7.769, 11.298], [1.226, 7.245, 8.231], [0.24, 4.218, 8.216], [0.237, 1.042, 17.196], [5.361, 7.169, 6.714], [0.87, 9.965, 8.055], [9.397, 2.346, 5.109], [8.74, 8.975, 10.212], [0.682, 1.282, 9.975], [4.699, 8.564, 6.328], [7.665, 2.209, 10.687], [9.644, 3.925, 5.511], [10.428, 0.563, 8.73], [2.061, 8.148, 11.975], [9.099, 10.307, 9.359], [4.219, 6.012, 6.647], [7.773, 5.666, 7.742], [6.551, 6.678, 5.722], [0.987, 2.527, 11.017], [5.262, 2.164, 12.097], [9.773, 3.627, 9.366], [0.819, 9.331, 6.555], [3.657, 3.832, 13.497], [2.749, 7.837, 8.07], [1.814, 3.294, 5.989], [8.55, 7.728, 9.145], [1.844, 2.364, 12.35], [3.735, 9.548, 13.421], [7.06, 6.876, 12.694], [9.981, 5.98, 13.42], [6.019, 4.172, 6.378], [0.948, 5.666, 8.328], [6.484, 1.319, 11.423], [5.77, 0.492, 10.199], [9.992, 1.498, 7.476], [0.162, 6.38, 12.003], [1.41, 1.772, 5.579], [3.403, 3.443, 9.655], [2.364, 9.515, 6.104], [7.235, 5.285, 6.232], [4.81, 8.008, 11.656], [1.81, 3.638, 10.073], [0.823, 7.7, 9.71], [8.838, 3.33, 10.646], [6.357, 7.706, 11.428], [4.112, 3.984, 8.295], [5.928, 7.349, 8.242], [10.37, 1.303, 5.895], [6.586, 6.49, 10.352], [10.027, 2.947, 11.672], [1.483, 3.366, 7.587], [7.066, 0.5, 12.679], [3.384, 10.018, 10.78], [8.073, 4.73, 10.882], [4.189, 4.182, 10.863], [8.346, 4.826, 5.116], [6.943, 8.976, 15.008], [3.553, 5.299, 21.074], [0.052, 0.048, 21.07], [8.792, 1.324, 19.271], [7.051, 7.826, 20.883], [7.782, 2.5, 14.711], [6.036, 4.535, 12.67], [3.482, 8.144, 18.617], [6.967, 1.219, 17.216], [3.935, 4.382, 17.933], [8.391, 5.268, 15.706], [0.052, 3.825, 22.459], [1.715, 9.027, 18.528], [8.801, 2.531, 22.831], [8.927, 3.827, 19.114], [1.802, 1.162, 21.353], [5.3, 1.702, 19.15], [5.301, 7.784, 22.839], [3.553, 3.824, 22.456], [2.338, 1.512, 14.91], [5.304, 1.161, 21.353], [5.72, 6.088, 15.375], [1.947, 6.594, 19.248], [8.744, 6.618, 19.306], [3.551, 2.572, 20.87], [3.364, 10.26, 15.191], [1.74, 1.432, 19.326], [1.806, 4.971, 22.89], [3.552, 0.046, 21.067], [8.802, 6.417, 21.37], [1.801, 2.531, 22.824], [5.348, 6.819, 19.086], [7.404, 7.104, 15.056], [8.802, 10.228, 22.887], [0.053, 5.301, 21.078], [7.255, 8.184, 18.833], [0.051, 9.081, 22.466], [10.47, 2.397, 18.704], [0.094, 2.348, 14.51], [5.302, 2.53, 22.825], [0.045, 2.576, 20.872], [7.192, 0.429, 14.646], [5.303, 4.97, 22.889], [0.114, 7.922, 18.769], [0.043, 7.828, 20.884], [8.799, 7.785, 22.845], [9.374, 7.192, 14.236], [7.051, 2.574, 20.871], [7.289, 6.994, 17.198], [8.802, 1.164, 21.356], [7.264, 2.565, 18.767], [5.304, 6.413, 21.367], [7.054, 3.823, 22.458], [9.681, 3.467, 16.81], [5.648, 9.476, 18.716], [3.999, 9.38, 16.911], [3.27, 2.664, 18.782], [3.552, 9.079, 22.462], [7.054, 5.299, 21.075], [1.803, 10.226, 22.884], [8.74, 5.272, 17.733], [5.301, 10.226, 22.885], [1.799, 7.785, 22.837], [8.804, 4.972, 22.891], [5.349, 5.73, 17.281], [2.011, 5.389, 17.459], [7.052, 9.079, 22.465], [1.5, 3.801, 18.561], [1.802, 6.414, 21.367], [7.053, 0.046, 21.07], [3.55, 7.824, 20.882], [1.451, 9.607, 15.341], [0.348, 4.768, 14.095], [5.244, 0.431, 17.473], [8.614, 4.939, 13.239], [3.629, 1.426, 17.281], [1.962, 3.248, 14.203], [3.471, 6.788, 17.127], [9.153, 3.65, 14.995], [9.148, 0.046, 15.008], [9.868, 8.787, 11.376], [5.278, 0.59, 15.443], [0.332, 0.598, 15.459], [2.165, 4.217, 15.782], [0.101, 6.307, 17.416], [6.78, 4.325, 17.814]]}, "structure_after_r2SCAN": {"cell_angstrom": [10.5, 10.5, 28.0], "elements": "O Si Si Si O O O Si O O O Si Si O Si O Si Si Si O Si O O Si O O O Si Si O O O O O Si O O Si O O Si O O O O Si O O Si O O O O Si O Si O O O Si Si O O Si O O O O O O O O O O O O O O O Hf O O O Hf O O O Hf O O Hf O Hf O O O O Hf O O O Hf O O Hf O O Hf Hf Hf O O O Hf O Hf O O O O O Hf Hf Hf Hf O O O Hf Hf O O Hf O O O Hf Hf Hf O Hf O O O O Ta O O Ta O Ta O O O Ta O O O", "tags": "00111100000110111001000110100110001110100111110011010100111110001101111012212111111212121221211121122221122121122121221212122111122212221121222111111111111111", "positions_angstrom": [[3.377, 3.662, 5.786], [4.443, 4.417, 6.77], [7.294, 6.749, 8.853], [4.97, 3.595, 12.258], [7.333, 8.874, 10.99], [9.599, 8.948, 18.466], [4.053, 10.207, 8.235], [3.452, 9.07, 7.232], [10.32, 10.194, 5.6], [0.429, 7.787, 6.883], [9.6, 4.135, 7.098], [3.63, 8.906, 12.012], [4.353, 0.351, 9.699], [0.727, 4.237, 5.142], [7.582, 5.241, 12.311], [3.721, 1.82, 9.651], [0.746, 7.766, 11.302], [1.226, 7.245, 8.231], [0.24, 4.218, 8.216], [0.739, 0.951, 17.208], [5.361, 7.169, 6.714], [0.87, 9.965, 8.055], [9.397, 2.346, 5.109], [8.785, 8.93, 10.231], [0.735, 1.271, 9.96], [4.699, 8.564, 6.328], [7.782, 2.237, 10.675], [9.644, 3.925, 5.511], [10.428, 0.563, 8.73], [2.14, 8.224, 12.001], [9.137, 10.288, 9.41], [4.219, 6.012, 6.647], [7.773, 5.666, 7.742], [6.551, 6.678, 5.722], [1.114, 2.477, 11.031], [5.447, 2.071, 12.104], [9.854, 3.588, 9.377], [0.819, 9.331, 6.555], [3.903, 3.778, 13.448], [2.749, 7.837, 8.07], [1.814, 3.294, 5.989], [8.579, 7.72, 9.126], [2.004, 2.277, 12.344], [3.972, 9.539, 13.441], [7.254, 6.828, 12.679], [10.284, 5.877, 13.369], [6.019, 4.172, 6.378], [0.948, 5.666, 8.328], [6.665, 1.261, 11.386], [5.923, 0.478, 10.144], [9.992, 1.498, 7.476], [0.379, 6.301, 11.925], [1.41, 1.772, 5.579], [3.514, 3.409, 9.682], [2.364, 9.515, 6.104], [7.235, 5.285, 6.232], [4.889, 7.879, 11.716], [1.938, 3.607, 10.121], [0.874, 7.731, 9.711], [8.969, 3.329, 10.683], [6.441, 7.607, 11.442], [4.112, 3.984, 8.295], [5.928, 7.349, 8.242], [10.37, 1.303, 5.895], [6.634, 6.43, 10.327], [10.163, 2.924, 11.697], [1.483, 3.366, 7.587], [7.355, 0.459, 12.606], [3.585, 9.976, 10.811], [8.289, 4.768, 10.943], [4.394, 4.121, 10.846], [8.346, 4.826, 5.116], [7.408, 8.903, 14.988], [4.177, 5.225, 21.079], [0.676, -0.026, 21.076], [9.397, 1.243, 19.278], [7.676, 7.752, 20.889], [8.151, 2.426, 14.701], [6.278, 4.436, 12.669], [4.093, 8.049, 18.634], [7.542, 1.135, 17.2], [4.5, 4.261, 17.85], [8.964, 5.222, 15.756], [0.677, 3.751, 22.465], [2.334, 8.943, 18.585], [9.425, 2.457, 22.836], [9.548, 3.763, 19.157], [2.427, 1.087, 21.359], [5.897, 1.615, 19.134], [5.926, 7.709, 22.844], [4.177, 3.749, 22.462], [2.732, 1.448, 14.914], [5.928, 1.086, 21.359], [6.277, 5.95, 15.401], [2.554, 6.5, 19.25], [9.344, 6.553, 19.314], [4.175, 2.498, 20.875], [3.835, 10.243, 15.258], [2.348, 1.352, 19.32], [2.43, 4.897, 22.896], [4.177, -0.029, 21.073], [9.427, 6.343, 21.376], [2.426, 2.457, 22.83], [5.943, 6.732, 19.108], [7.9, 7.036, 15.094], [9.427, 10.154, 22.893], [0.678, 5.227, 21.083], [7.873, 8.116, 18.848], [0.676, 9.006, 22.471], [11.07, 2.316, 18.72], [0.46, 2.241, 14.56], [5.927, 2.456, 22.831], [0.669, 2.502, 20.878], [7.656, 0.341, 14.565], [5.927, 4.896, 22.894], [0.731, 7.841, 18.779], [0.668, 7.753, 20.89], [9.424, 7.71, 22.851], [9.805, 7.138, 14.2], [7.675, 2.5, 20.876], [7.85, 6.944, 17.202], [9.426, 1.09, 21.361], [7.883, 2.476, 18.759], [5.929, 6.338, 21.372], [7.678, 3.749, 22.464], [10.051, 3.287, 16.839], [6.263, 9.397, 18.713], [4.576, 9.301, 16.922], [3.869, 2.565, 18.774], [4.177, 9.005, 22.468], [7.679, 5.225, 21.081], [2.428, 10.152, 22.89], [9.326, 5.194, 17.768], [5.926, 10.152, 22.891], [2.424, 7.71, 22.843], [9.429, 4.898, 22.897], [5.929, 5.626, 17.312], [2.591, 5.312, 17.448], [7.677, 9.004, 22.47], [2.095, 3.705, 18.525], [2.427, 6.339, 21.373], [7.678, -0.028, 21.076], [4.174, 7.75, 20.888], [1.962, 9.522, 15.469], [0.648, 4.624, 13.967], [5.832, 0.342, 17.466], [8.841, 4.936, 13.318], [4.199, 1.33, 17.257], [2.263, 3.171, 14.182], [4.069, 6.699, 17.14], [9.544, 3.541, 15.028], [9.613, -0.05, 14.97], [9.906, 8.703, 11.405], [5.794, 0.511, 15.422], [0.795, 0.483, 15.482], [2.466, 4.19, 15.737], [0.688, 6.22, 17.432], [7.37, 4.258, 17.879]]}, "run_times": ["melt and quench of 2 cells with the learned potential PET-MAD, 64 runs (158 atoms): 1,997 to 5,531 s each on 4 vCPUs (AMD EPYC, Intel Xeon).", "r²SCAN relaxation, 128 runs (158 atoms): 118 to 1,079 s each on 16 vCPUs (AMD EPYC, Intel Xeon).", "HSE06 single point, 4 runs (158 atoms): 459 to 984 s each on 16 vCPUs (AMD EPYC, Intel Xeon)."]}